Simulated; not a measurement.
{"formula": "Fe3Al13", "space_group": "R3c", "property": "vacancy", "of": {"defect": "Al vacancy", "site": ["Al", "18b", 0.0317, 0.1818, 0.3317], "charge": 0}, "method": {"name": "r²SCAN supercell, relaxed in a fixed cell", "program": "dft", "known_error": "In 25 pure metals the vacancy's energy was 0.3 eV from the measured one on average and up to 1.1 eV off; no alloy or metallic compound was checked, and of magnetic compounds only two oxides, whose O vacancies were 0.3 and 0.9 eV too high."}, "notes": ["It is in a supercell of 64 atoms that repeats every 9.7 Å.", "An element's sites are numbered in the order in which the structure lists them.", "The remaining notes are on the crystal's structure and ground state.", "r²SCAN puts the magnetic metals Cr, Fe and Co too low in energy beside many of their compounds, so one that has been made can seem unstable, most of all where that element is among its competing phases."], "caution": "Some of these results are doubtful; see the notes after them.", "structure": {"cell": {"a": 14.385, "c": 7.644}, "sites": [["Fe", "18b", 0.001, 0.1736, 0], ["Al", "6a", 0, 0, 0.4895], ["Al", "18b", 0.0012, 0.3611, 0.497], ["Al", "18b", 0.0317, 0.1818, 0.3317], ["Al", "18b", 0.1668, 0.3348, 0.0833], ["Al", "18b", 0.1743, 0.0292, 0.6693]], "relaxed_in": "r²SCAN", "starting_structure": "a calculated one from the Open Quantum Materials Database"}, "values": {"formation_energy_with_its_atom_put_in_its_element_eV": 0.52, "the_same_with_no_atom_moved_eV": 1.52, "element_as": "fcc Al (space group Fm-3m)", "change_of_net_moment_muB": 0.0}, "ground_state": {"method": "r²SCAN", "program": "dft", "energy_above_hull_meV_per_atom": 15, "magnetic_order": "none"}, "notes_on_the_results": {"notes": ["Of the sites that DFT relaxed, the cheapest is Al3.", "Relaxing moves the nearest atoms: 2 Fe by 0.11 Å outwards on average; 8 Al by between 0.57 Å inwards and 0.05 Å outwards. The distances that shorten by 0.4 Å or more, to under 3.6 Å, are 2 Al–Al from 3.38 to 2.86 Å, 1 Al–Al from 4.03 to 3.06 Å, 1 Al–Al from 3.47 to 3.07 Å and 1 Al–Al from 4.17 to 3.55 Å.", "A learned potential (PET-OMat) gave DFT its first guesses, and found no other low minimum by pushing the atoms around this vacancy. From the undistorted crystal, DFT reached the same energy. Also relaxed: Al5, at the same energy (its largest move is Al's 0.71 Å and its shortest new contact is Al–Al at 2.84 Å); Al1, 0.16 eV higher (its largest move is Al's 0.71 Å and its shortest new contact is Al–Al at 2.84 Å); Al2, 0.23 eV higher (its largest move is Al's 0.29 Å and its shortest new contact is Al–Al at 3.25 Å); Al4, 0.31 eV higher. Part of that comparison is only on the relaxation's coarser k-points.", "The crystal lies above a mixture that has elemental Al, so Al's chemical potential in it may be above the element's, which would raise the energy by as much."]}, "run_times": {"this_property": ["The learned potential PET-OMat, relaxations of a supercell with a vacancy (63 atoms, 5 defect positions): 77 s on 16 vCPUs (AMD EPYC).", "r²SCAN relaxation in a fixed cell, 10 runs (3×3×3 k-mesh): from 32 s (63 atoms, 6 steps) to 73 s (64 atoms, 5 steps) on 16 vCPUs (AMD EPYC), summing to 7.9 min.", "r²SCAN single point, 27 runs: from 15 s (63 atoms, 3×3×3 k-mesh) to 5.3 min (63 atoms, 3×3×3 k-mesh, spin-polarised) on 16 vCPUs (AMD EPYC), summing to 46 min.", "r²SCAN single point, 2 runs (32 atoms): 31 s (54 k-points) and 1.7 min (320 k-points) on 4 vCPUs (Intel Xeon).", "Together these used 15 vCPU-hours.", "Its runs, timed or not, include those on the perfect crystal, but not any shared ones behind its element's energy."]}}